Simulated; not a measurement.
{"formula": "Y2IrSn4", "space_group": "Amm2", "property": "optical response and colour of a metal", "method": {"name": "r²SCAN", "program": "dft", "known_error": "In our tests on 21 metals, its reflectance near 633 nm missed the measured one by 4 percentage points in the median, but by 19 to 28 in copper, TiN and AuAl₂, and in an earlier test by 38 in VN."}, "notes": ["The spectrum is that of independent particles, without local fields or spin–orbit coupling. The free electrons' damping isn't calculated, but taken as 0.1 eV. The transitions between bands are smeared by 0.1 eV, and their lifetimes, which would smooth peaks and dips, are left out.", "A reflectance is a flat surface's at normal incidence, and the colour is that of its mirror reflection in daylight. They and ε are means over polarisations. The film is free-standing and has that mean ε, and the sunlight is AM1.5G. The sphere is far smaller than the wavelength, and a value for a range is a mean over photon energy.", "The lowest plasmon is taken as the first energy at which ε₁ rises through zero with an ε₂ under 2, or under 5 if that zero is sharp. The strongest peak of energy loss can lie far higher. Over 8 eV ε₁ often grazes zero, so the plasmon can be many eV wide, and another zero could have counted. Its energy hasn't been tested against measurement."], "values": {"unscreened_plasma_energy_of_free_electrons_eV": 3.62, "least_unscreened_plasma_energy_over_polarisations_eV": 2.4, "polarisation_of_plasmon_and_onset": "along a", "lowest_plasmon_eV": 13.75, "interband_onset_eV": null, "reflectance_percent": {"450 nm": 51, "550 nm": 51, "633 nm": 51, "650 nm": 50}, "permittivity_at_633_nm": {"ε1": 6.7, "ε2": 20}, "interband_ε2": {"0.5 eV": 41, "0.75 eV": 33, "1 eV": 32, "1.25 eV": 21, "1.5 eV": 17, "2 eV": 20, "3 eV": 16, "5 eV": 9.1}, "colour_CIELAB": {"L*": 77, "a*": 0, "b*": 0, "C*": 0}, "sunlight_absorbed_by_an_opaque_piece_percent": 46, "daylight_through_a_10_nm_film_percent": 22, "width_of_hyperbolic_range_eV": 0.0, "absorption_of_a_small_sphere_in_water_um2_per_um3": {"400 to 700 nm": 13, "700 to 1350 nm": 6.3}, "mean_interband_ε2_from_800_to_2500_nm": 28}, "structure": {"cell": {"a": 4.47, "b": 4.467, "c": 17.446}, "sites": [["Y", "2a", 0, 0, 0], ["Y", "2b", 0.5, 0, 0.2153], ["Ir", "2a", 0, 0, 0.7916], ["Sn", "2a", 0, 0, 0.3696], ["Sn", "2a", 0, 0, 0.6459], ["Sn", "2b", 0.5, 0, 0.5381], ["Sn", "2b", 0.5, 0, 0.869]], "relaxed_in": "r²SCAN", "starting_structure": "a guess, made by putting other elements into a known structure and scaling its cell"}, "ground_state": {"method": "r²SCAN", "program": "dft", "energy_above_hull_meV_per_atom": 103, "magnetic_order": "none"}, "notes_on_the_results": {"notes": ["The free electrons' plasma energy is 3.62 eV (4.3 along a, 3.9 along b and 2.4 along c). The plasmon is given for light polarised along a, where the crystal conducts best. That polarisation's ε₁ first rises through zero at 1.47 eV, but with an ε₂ of 15 that is too damped to count as a plasmon. The lowest zero that is sharp, or has little loss, is the plasmon at 13.75 eV.", "For light polarised along a, the ε₂ of the transitions between bands is already over 1 at 0.3 eV, the lowest energy that is looked at, so no onset is given. A clear window, in which it stays under 1 just above the plasmon, is looked for only where the plasmon lies under 5 eV.", "At 633 nm, depending on the polarisation, it reflects 49% along a, 48% along b and 55% along c, a contrast of 7 points.", "The absorption of a small sphere of it in water has no strong, clear peak between 0.5 and 5 eV, but rises to 58 μm² per μm³ by 5 eV. The sphere's plasmon needs ε₁ near −3.5 and a small ε₂.", "From 2.70 eV to 3.60 eV, ε₁ is negative for one polarisation and positive for another, and that is the widest of several such stretches. But to count as hyperbolic it has to be larger in size than ε₂ in both, and no such range is 0.05 eV wide. Within that stretch it comes nearest at 3.28 eV, where ε is −1.9 + 17i along a, 2.6 + 14i along b and −5.2 + 15i along c."]}, "run_times": {"this_property": ["r²SCAN single point with independent-particle optics (7 atoms, 384 k-points, 192-point k-mesh for the optics, 113 bands, k·p interpolation between the k-points): 86 s on 4 vCPUs (AMD EPYC)."]}}